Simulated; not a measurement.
{"formula": "MgCdTe2", "space_group": "R3m", "property": "core-level shift in X-ray photoemission", "of": {"line": "Cd 3d", "reference": "cadmium, in space group 194"}, "method": {"name": "r²SCAN without spin–orbit coupling, with a core electron taken out of one atom in a supercell of 64 atoms, and the valence electrons relaxed (ΔSCF). Our own script subtracts the reference crystal's result", "program": "VASP 6.6.1, with our DFT code and pydefect 0.10.1 for a charged supercell's images", "known_error": "In our tests on 31 lines of mostly covalent crystals with a gap and no oxygen or halogen, it missed the measured shifts by 0.3 eV on average, usually too high, and by about 0.9 in diamond, AlN and ZnS, while in ionic oxides most shifts were about 1 eV too high."}, "notes": ["The hole leaves the supercell charged. The screening part includes a correction of +0.26 eV for its periodic images, with the electrons' permittivity of 6.0 to 6.1 that our DFT code gives in r²SCAN.", "Counted from the valence band's top, as the known error's measurements of such crystals are too, a shift tells as much of that top as of the atom's charge. Counted from the Fermi level, as most spectra are, the line would lie higher by up to that top's real distance from the conduction band. The top is r²SCAN's, whose error differs between kinds of state, so a small shift between two crystals with unlike tops may be the functional's.", "If the valence band's top is mainly of the p states of Te, spin–orbit coupling would raise it, and the shift with it, by tenths of an eV.", "A positive shift is a higher binding energy than the reference's. The initial-state part is from the level's depth in the ground state, and the screening part is positive where the hole is screened less well than in the reference. Satellites, vibrations and surfaces are left out.", "The level's depth is from the crystal's own cell, and the screening part from two runs of the supercell with the same settings, with the hole and without. There the hole's atom is a species of its own, and the others may have softer PAW files.", "The reference was calculated at its measured structure.", "The remaining notes are on the crystal's structure and ground state.", "The gap in r²SCAN+rVV10 is typically 20 to 30% too narrow, by our tests.", "With spin–orbit coupling a gap in r²SCAN+rVV10 is usually too narrow, so it needn't be nearer the real one than the gap without."], "values": {"binding_energy_from_the_valence_band_top_eV": 404.48, "binding_energy_shift_eV": -0.72, "initial_state_part_eV": -1.61, "screening_part_eV": 0.9, "counted_from": "the valence band's top", "reference_counted_from": "the Fermi level"}, "structure": {"cell": {"a": 4.585, "c": 22.399}, "sites": [["Mg", "3a", 0, 0, 0], ["Cd", "3a", 0, 0, 0.4986], ["Te", "3a", 0, 0, 0.3725], ["Te", "3a", 0, 0, 0.8755]], "relaxed_in": "r²SCAN+rVV10", "starting_structure": "a calculated one from the Alexandria database"}, "ground_state": {"method": "r²SCAN+rVV10", "program": "our DFT code", "energy_above_hull_meV_per_atom": 2, "magnetic_order": "none"}, "run_times": {"this_property": ["Our DFT code, r²SCAN DFPT permittivity and Born charges with their ground state (4 atoms, 196 k-points, further k-points of its own for the field's response): 54 s on 4 vCPUs (AMD EPYC).", "pydefect, image-charge correction: 1 s on 4 vCPUs (AMD EPYC).", "Its runs, timed or not, include those on its reference."]}}